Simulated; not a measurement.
{"formula": "La2MgTiO6", "space_group": "P2_1/c", "property": "the gap and the moments in a hybrid functional", "method": {"name": "a hybrid functional, starting from the crystal as relaxed in r²SCAN", "program": "dft", "settings": {"hybrid": "PBE0"}, "run_in": "PBE0", "as_run": ["The DFT code calculated the crystal as relaxed in r²SCAN, with no atom moved, in PBE0, which has 25% exact exchange at every range, with the rest of exchange and correlation from PBE."], "in_general": "Bands and any moments are made self-consistent in the hybrid from the ground state's magnetic order, with atoms held and without spin–orbit coupling. The less a crystal screens, the more exact exchange it needs. In our tests against 125 nonmagnetic solids' measured gaps, HSE06 was mostly nearer where PBE0 gave under 5 eV, which averaged 0.5 too wide. PBE0 was nearer above. Beyond 6.5 eV both fell short. The DFT code gives the levels and the moments, and our own scripts find the band edges among them."}, "notes": ["The DFT code calculated the crystal as relaxed in r²SCAN, with no atom moved, in PBE0, which has 25% exact exchange at every range, with the rest of exchange and correlation from PBE."], "structure": {"cell": {"a": 5.558, "b": 5.588, "c": 9.624, "beta": 125.19}, "sites": [["La", "4e", 0.2562, 0.0323, 0.7495], ["Mg", "2a", 0, 0, 0], ["Ti", "2d", 0.5, 0, 0.5], ["O", "4e", 0.1795, 0.0172, 0.257], ["O", "4e", 0.2632, 0.7084, 0.0403], ["O", "4e", 0.3342, 0.221, 0.042]], "relaxed_in": "r²SCAN", "starting_structure": "a measured one from the Crystallography Open Database"}, "values": {"band_gap_by_PBE0_in_eV": 5.7}, "notes_on_the_results": {"notes": ["Band gap (PBE0): 5.70 eV, direct, at Γ. r²SCAN's own gap is 3.68 eV, and direct."]}, "run_times": {"this_calculation": ["PBE0 single point with band energies (20 atoms, 24 k-points, bands at 6 k-points): 1.8 min on 16 vCPUs (Intel Xeon)."]}}